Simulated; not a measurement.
{"guest": "W", "face": "Ir(100)", "about": "W in place of Ir, from the face inwards. That bears on whether it gathers at the face of a growing film of Ir, or is buried in it. The real clean face rebuilds into a denser layer, for which this cell has no room.", "method": "Plane-wave PAW DFT in VASP 6.6.1, with its usual datasets at 450 eV. rev-vdW-DF2 made the structures, from the proposals of the learned potential PET-MAD. RPBE, BEEF-vdW and r²SCAN+rVV10 are single points on those, with all lengths scaled to each one's own lattice. The face is an ideal one, in a small cell with no other defect, and energies are electronic unless they say otherwise. The slab is Ir48, 9.6 Å thick with its lowest 16 atoms held, in a cell of 0.60 nm² by 23.2 Å. Its k-mesh is 3×3 for structures and 5×5 for energies, which are extrapolated from a Gaussian smearing of 0.2 eV, and have a dipole correction. The slab's runs have no spin, and each state was tested for a magnet from one start in rev-vdW-DF2. Against rev-vdW-DF2's, lengths are +0.7% in RPBE, +0.6% in BEEF-vdW, -0.4% in r²SCAN+rVV10. The guest is counted from solid W, and the atom that it replaces from solid Ir.", "search": "One Ir atom was replaced in each of 3 of its planes. At each site, PET-MAD relaxed 32 starts up to 1.5 Å off the site, and DFT the lowest one or two that stayed within 2.4 Å of it and left the other atoms on theirs. Any structure in which whole planes of the film had slid was set aside, even if lower, since these values are for the unfaulted film. The guest may be lower between the atoms, on top of the face, or where a neighbour has filled the site, none of which is sought here, and nor is any barrier.", "known_errors": ["Our check against measurements, mostly quoted ones, had only lone atoms in pure metals, with no halogen and only two on a lattice site. It added the interstitials' zero-point energies. For the deepest H's energy against the enthalpy of solution in the bulk, in 14 cases (H), rev-vdW-DF2 was off by a mean 0.11 eV (24% of their mean size), and by 21% in the changes between them, which met our mark. The first figure is 42% in RPBE, 52% in BEEF-vdW and 23% in r²SCAN+rVV10. For the face's state against the deepest, beside the enthalpy of segregation, in 15 cases (C, S, Si and H), rev-vdW-DF2 was off by a mean 0.29 eV (23% of their mean size), and by 56% in the changes between them, which missed our mark. The first figure is 25% in RPBE, 25% in BEEF-vdW and 30% in r²SCAN+rVV10. Those on a lattice site were off by 0.70 eV (50%) and 0.75 eV (79%), against measurements that we had marked beforehand as weak.", "In random samples, the differences between a case's states and tops moved by a mean 0.01 eV (1% of their mean size) and at most 0.10 eV, in 174 cases, with two more k-points each way in rev-vdW-DF2. Lone atoms' formation energies then moved by a mean 0.01 eV (1% of their mean size) and at most 0.14 eV, in 171 cases. The Bader charges' grid wasn't tested.", "Our DFT code, a second code with its own datasets, differed on the energies between states and tops by a mean 0.02 eV (1% of their mean size) and at most 0.14 eV, in 122 cases, and in r²SCAN+rVV10 by a mean 0.02 eV (1% of their mean size) and at most 0.15 eV, in 122 cases. It didn't repeat the formation energies.", "On lattice sites, a larger slab moved those differences in rev-vdW-DF2 by a mean 0.11 eV (13% of their mean size) and at most 0.53 eV, in 18 cases, and the formation energies by a mean 0.09 eV (5% of their mean size) and at most 0.59 eV, in 20 cases.", "Between the atoms, a larger slab moved those differences in rev-vdW-DF2 by a mean 0.08 eV (4% of their mean size) and at most 0.37 eV, in 9 cases, and the formation energies by a mean 0.05 eV (4% of their mean size) and at most 0.20 eV, in 9 cases.", "With three times the starts, on the same potential, 1 of 119 states and 1 of 15 tops were new or over 0.05 eV lower."], "sites": [{"site_under_the_outermost_atoms_Å": 0.0, "the_guest_lies": "in the site", "formation_energy_eV": {"rev-vdW-DF2": -0.29, "RPBE": -0.21, "BEEF-vdW": -0.15, "r²SCAN+rVV10": -0.27, "range": "0.14 eV, 61% of their mean size", "signs": "agree"}, "energy_over_that_at_3.8_Å_eV": {"rev-vdW-DF2": 0.66, "RPBE": 0.72, "BEEF-vdW": 0.76, "r²SCAN+rVV10": 0.68, "range": "0.10 eV, 14% of their mean size", "signs": "agree"}, "in_rev-vdW-DF2": {"move_off_the_site_Å": 0.02, "height_over_the_clean_face's_outermost_atoms_Å": 0.02, "nearest_neighbours_Å": {"Ir": [2.63, 2.63, 2.64, 2.64, 2.73, 2.73, 2.73, 2.73]}, "bader_charge_e": 1.02, "largest_move_of_a_film_atom_Å": 0.04, "it_and_its_neighbours_Å": "W 0.00 0.00 0.02; Ir -1.91 0.00 -1.79; Ir 0.00 -1.91 -1.79; Ir 0.00 1.91 -1.79; Ir 1.91 0.00 -1.79; Ir -1.93 -1.93 0.02; Ir -1.93 1.93 0.02; Ir 1.93 1.93 0.02; Ir 1.93 -1.93 0.02"}}, {"site_under_the_outermost_atoms_Å": 1.8, "the_guest_lies": "in the site", "formation_energy_eV": {"rev-vdW-DF2": -1.44, "RPBE": -1.43, "BEEF-vdW": -1.41, "r²SCAN+rVV10": -1.48, "range": "0.07 eV, 5% of their mean size", "signs": "agree"}, "energy_over_that_at_3.8_Å_eV": {"rev-vdW-DF2": -0.49, "RPBE": -0.5, "BEEF-vdW": -0.5, "r²SCAN+rVV10": -0.54, "range": "0.05 eV, 10% of their mean size", "signs": "agree"}, "in_rev-vdW-DF2": {"move_off_the_site_Å": 0.08, "height_over_the_clean_face's_outermost_atoms_Å": -1.75, "nearest_neighbours_Å": {"Ir": [2.61, 2.61, 2.61, 2.61, 2.73, 2.73, 2.73, 2.73, 2.78, 2.78, 2.78, 2.78]}, "bader_charge_e": 1.25, "largest_move_of_a_film_atom_Å": 0.02, "it_and_its_neighbours_Å": "W 0.00 0.00 -1.75; Ir 0.00 -1.93 0.02; Ir -1.93 0.00 0.02; Ir 1.93 0.00 0.02; Ir 0.00 1.93 0.02; Ir 1.93 -1.93 -1.83; Ir 1.93 1.93 -1.83; Ir -1.93 1.93 -1.83; Ir -1.93 -1.93 -1.83; Ir 0.00 1.92 -3.75; Ir 1.92 0.00 -3.75; Ir -1.92 0.00 -3.75; Ir 0.00 -1.92 -3.75"}}, {"site_under_the_outermost_atoms_Å": 3.8, "the_guest_lies": "in the site", "formation_energy_eV": {"rev-vdW-DF2": -0.95, "RPBE": -0.92, "BEEF-vdW": -0.92, "r²SCAN+rVV10": -0.94, "range": "0.03 eV, 3% of their mean size", "signs": "agree"}, "in_rev-vdW-DF2": {"move_off_the_site_Å": 0.01, "height_over_the_clean_face's_outermost_atoms_Å": -3.78, "nearest_neighbours_Å": {"Ir": [2.7, 2.7, 2.7, 2.7, 2.73, 2.73, 2.73, 2.73, 2.74, 2.74, 2.74, 2.74]}, "bader_charge_e": 1.17, "largest_move_of_a_film_atom_Å": 0.05, "it_and_its_neighbours_Å": "W 0.00 0.00 -3.78; Ir -1.92 0.00 -5.68; Ir 0.00 -1.92 -5.68; Ir 0.00 1.92 -5.68; Ir 1.92 0.00 -5.68; Ir 1.93 1.93 -3.76; Ir -1.93 1.93 -3.76; Ir 1.93 -1.93 -3.76; Ir -1.93 -1.93 -3.76; Ir 1.91 0.00 -1.82; Ir 0.00 1.91 -1.82; Ir 0.00 -1.91 -1.82; Ir -1.91 0.00 -1.82"}}], "run_times": ["a search with the learned potential PET-MAD, 4 runs (48 atoms): 39 to 90 s each on 16 vCPUs (AMD EPYC).", "rev-vdW-DF2 single point on a slab in our DFT code, 4 runs (48 atoms): 38 to 67 s each on 16 vCPUs (AMD EPYC, Intel Xeon).", "r²SCAN+rVV10 single point on a slab in our DFT code, 4 runs (48 atoms): 94 to 337 s each on 16 vCPUs (AMD EPYC, Intel Xeon)."]}